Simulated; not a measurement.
{"material": "amorphous Hf₆₈Al₁₇Si₁₅ oxynitride with 50% N", "nominal_atomic_percent": {"Al": 6.71, "Hf": 26.86, "N": 30.25, "O": 30.25, "Si": 5.92}, "how_its_cells_were_made": "The learned potential PET-MAD-S 1.6 cooled 6 melts of about 102 atoms (starting temperature 4300 to 4500 K) at 94 to 98 K/ps, with its pressure corrected to DFT's, to 45% of their starting temperature, and then to 300 K in a few ps. VASP, in r²SCAN+rVV10 without spin, then relaxed each glass's atoms and volume at 0 K. Springs kept the hot anions from pairing. So fast a quench leaves more disorder than a real glass has, and the composition may really crystallise or unmix.", "cells": 6, "density": {"method": "The volume that VASP's r²SCAN+rVV10 gave after the learned potential's quench.", "known_error": "It was 4% from the measured density (root mean square) in 45 oxide glasses and dense films.", "g_per_cm3": 8.1}, "thermal_conductivity": {"method": "Calculated by the harmonic theory of Allen and Feldman, in r²SCAN+rVV10 without spin, by our plane-wave PAW DFT code. That relaxed each cell's atoms again at its volume, to 0.003 eV/Å, and found its force constants by perturbation theory, at 500 eV and Γ. They were interpolated to 4×4×4 wavevectors, with the long-ranged forces of the Born charges. A mode's diffusivity sums its couplings to the others by the heat flux, and we gave that sum's delta function a Gaussian's standard deviation of 1.2 to 1.3 meV, which is four spacings of the lower half of the modes. The modes have Bose–Einstein statistics, and the structure is frozen at every temperature. Anharmonicity, the long free paths of sound waves, any electrons' heat and a film's interfaces are left out.", "known_error": "It usually reads low, and it failed its check on films. For about 55 bulk oxide glasses at room temperature, it gave a median 0.8 of the measured value, and 0.65 to 1.1 for eight in ten. About a quarter of those were measured as diffusivities, which we multiplied by our own heat capacities. For 19 oxide and nitride films the median was 0.8 too, but that range was 0.5 to 1.6, and it predicted the changes between one laboratory's films no better than assuming none. In–Zn and In–Ga–Zn oxides read 0.45 to 0.75, and no oxide of Hf or Zr could be checked. Other temperatures are nearly unchecked, and the cold values can be much lower still, as Si₃N₄'s was at 100 K.", "numerical_tests": "In tests on three to fourteen oxide cells each, other k-points, a higher cutoff or HSE06 moved the value at 300 K by under 2%. Twice the atoms moved Al₂O₃'s by 2%, and SiO₂'s by −1 ± 8%. VASP's force constants, with our own sum, agreed within 3% in two cells.", "at_300_k_w_per_m_k": 0.724, "its_standard_error_over_the_cells": 0.008, "by_cell_at_300_k_w_per_m_k": {"1": 0.741, "2": 0.688, "3": 0.735, "4": 0.73, "5": 0.728, "6": 0.72}, "thermal_diffusivity_at_300_k_mm2_per_s": 0.307, "by_temperature_w_per_m_k": {"100 K": 0.34, "150 K": 0.471, "200 K": 0.578, "250 K": 0.661, "300 K": 0.724, "400 K": 0.805, "500 K": 0.853, "600 K": 0.882}}, "minimum_thermal_conductivity": {"method": "Cahill and Pohl's formula, for comparison, with the speeds of sound from Voigt's averages of VASP's r²SCAN+rVV10 elastic constants. For those a learned potential proposed how the ions follow a strain.", "known_error": "For about 75 oxides and nitrides, the value at 300 K was a median 1.0 times the measured one, and 0.7 to 1.6 for eight in ten. Such cells' Young's moduli average about a fifth under the measured ones, so the speeds are probably a tenth low.", "longitudinal_and_transverse_speeds_km_per_s": [5.2, 2.73], "at_300_k_w_per_m_k": 0.98, "at_high_temperature_w_per_m_k": 1.1}, "thermodynamics": {"method": "Our harmonic sums over the same r²SCAN+rVV10 modes of our DFT code, at constant volume.", "known_error": "They weren't checked against measurements. They leave out anharmonicity, expansion, the glass transition and the configurational entropy.", "heat_capacity_j_per_g_k": {"100 K": 0.117, "150 K": 0.175, "200 K": 0.223, "250 K": 0.262, "300 K": 0.291, "400 K": 0.332, "500 K": 0.356, "600 K": 0.371}, "vibrational_entropy_at_300_k_j_per_k_and_mole_of_atoms": 18.2, "zero_point_energy_mev_per_atom": 77.6}, "vibrations": {"method": "Our sums over the same harmonic r²SCAN+rVV10 modes and Allen–Feldman diffusivities of our DFT code, with the cells pooled. A participation ratio is 1 where all atoms share a mode's energy equally.", "known_error": "They weren't checked against measurements. In four cells of various glasses, VASP's wavenumbers agreed within about 5 cm⁻¹ (root mean square). So small a cell describes the lowest band poorly, and overstates a localised mode's participation ratio.", "columns": ["per cent of the modes", "their mean diffusivity in mm²/s", "per cent of the conductivity at 300 K", "their mean participation ratio at Γ", "per cent of the infrared intensity at Γ, by the Born charges of every cell"], "by_wavenumber_per_cm": {"0 to 100": [8.8, 0.517, 20.9, 0.2, 0.7], "100 to 200": [17.7, 0.314, 24.6, 0.24, 3.7], "200 to 300": [11.9, 0.233, 11.4, 0.31, 9.0], "300 to 400": [12.6, 0.281, 13.0, 0.32, 17.0], "400 to 500": [12.6, 0.294, 11.8, 0.32, 17.9], "500 to 600": [11.3, 0.278, 8.4, 0.29, 18.3], "600 to 700": [8.6, 0.284, 5.3, 0.26, 10.8], "700 to 800": [7.0, 0.238, 2.9, 0.2, 9.6], "800 to 900": [5.5, 0.172, 1.3, 0.13, 5.8], "900 to 1000": [2.9, 0.106, 0.3, 0.06, 4.9], "1000 to 1100": [1.1, 0.072, 0.1, 0.04, 2.2]}}, "dielectric_response": {"method": "Perturbation theory in r²SCAN+rVV10 by our DFT code, on a shifted 2×2×2 mesh, with the ions' part from the harmonic modes at Γ. One soft mode can dominate that part in a cell, so these are medians over every cell.", "known_error": "These weren't themselves checked against measurements. In 356 oxide cells both constants were a median 2% above those of a method in VASP, whose static constant erred by about 25% against measured oxides. That one was 1.6 to 1.8 times too high for five of nine films with much La or Zr, and only 0.4 to 0.6 of the four highest measured constants, those of Nb₂O₅, SrTa₂O₆, LaLuO₃ and a bismuth borate.", "electronic_dielectric_constant": 5.18, "static_dielectric_constant": 19.0, "mean_born_charges_e": {"Al": 2.87, "Hf": 4.71, "N": -3.01, "O": -2.5, "Si": 3.41}}, "run_times": ["r²SCAN+rVV10 relaxation, perturbation theory with a field and Allen–Feldman sums in our DFT code, 6 runs (99 to 104 atoms): 737 to 1,347 s each on 16 vCPUs (AMD EPYC)."]}